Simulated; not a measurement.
{"formula": "MgRhSn", "space_group": "P4/nmm", "property": "Bader charges", "method": {"name": "r²SCAN, with Bader's analysis of the density", "program": "our DFT code", "known_error": "In our tests on over 100 crystals, our DFT code's and VASP's mean charges of an element differed by 0.01 e in the median, and by about 0.3 e at most, in perchlorates, where our DFT code's match a calculation with all the electrons."}, "notes": ["A Bader charge is not an oxidation state: in a salt it's usually smaller, and in an alloy it also counts how the atoms share the space.", "Our own script averages the atoms' charges, and gives any maximum of the density on a bond between two like atoms of a non-metal or metalloid to those atoms.", "Electrons between the atoms, as in an electride, count as an atom's unless the density has a maximum there.", "The values leave out spin–orbit coupling."], "structure": {"origin_choice": 2, "cell": {"a": 4.29, "c": 6.351}, "sites": [["Mg", "2c", 0.25, 0.25, 0.275], ["Rh", "2a", 0.75, 0.25, 0], ["Sn", "2c", 0.25, 0.25, 0.7419]], "relaxed_in": "r²SCAN", "starting_structure": "a calculated one from the Alexandria database"}, "values": {"mean_charges_e": {"Mg": 1.57, "Rh": -1.19, "Sn": -0.38}, "mean_basin_volumes_Å3": {"Mg": 6.5, "Rh": 21.9, "Sn": 30.0}}, "ground_state": {"method": "r²SCAN", "program": "our DFT code", "energy_above_hull_meV_per_atom": 10, "magnetic_order": "none"}, "run_times": {"this_property": ["Our DFT code, r²SCAN single point with Bader charges (6 atoms, 720 k-points): 13 s on 4 vCPUs (AMD EPYC)."]}}